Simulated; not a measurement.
{"formula": "TiO2", "space_group": "P4_2/mnm", "property": "relaxed structure and ground state", "method": {"name": "RPBE", "program": "dft", "in_general": "The crystal is relaxed with density functional theory in a plane-wave PAW code, using RPBE, a GGA functional, with spin. DFT starts from a learned potential's guess (PET-MAD or PET-OMat) where that lies near the starting structure, and from the starting structure too where the guess goes far. A few collinear magnetic orders are tried wherever a moment survives, and the relaxation keeps the starting symmetry unless such an order lowers it. All this is at 0 K, for perfectly ordered crystals, without zero-point energy, spin–orbit coupling, a Hubbard U or long-range dispersion forces."}, "structure": {"cell": {"a": 4.688, "c": 2.979}, "sites": [["Ti", "2a", 0, 0, 0], ["O", "4f", 0.3059, 0.3059, 0]], "relaxed_in": "RPBE", "starting_structure": "a measured one from the Crystallography Open Database", "before_relaxation": {"space_group": "P4_2/mnm", "cell": {"a": 4.592, "c": 2.957}, "sites": [["Ti", "2a", 0, 0, 0], ["O", "4f", 0.305, 0.305, 0]]}}, "values": {"volume_Å3_per_atom": 10.91, "density_g_per_cm3": 4.05, "formation_energy_eV_per_atom": -2.834, "band_gap_eV": 1.87, "least_direct_gap_eV": 1.87, "magnetic_order": "none"}, "measured": ["Measured at 300 K: a = 4.592 Å and c = 2.957 Å (Swope et al., American Mineralogist 80, 448, 1995; COD 9001681). The relaxed volume is 5.0% larger. In the measured cell, the relaxed fractional coordinates put every atom within 0.01 Å of its measured place."], "notes_on_the_results": {"notes": ["Relaxed TiO₂: space group P4_2/mnm, 6 atoms in the primitive cell, 10.91 Å³ per atom, 4.05 g/cm³", "Neighbours: Ti has 6 O (4 at 1.97 and 2 at 2.03 Å) [TiO₆ octahedron, angles 82 to 98°]. O has 3 Ti (2 at 1.97 and 1 at 2.03 Å). The shortest Ti–Ti distance is 2.98 Å.", "Formation energy: −2.834 eV per atom, from hcp Ti (space group P6_3/mmc) and O₂ molecules.", "Magnetism: no moments survive from a start with parallel spins.", "Band gap (RPBE): 1.87 eV, direct, at Γ."]}, "run_times": {"this_calculation": ["RPBE single point, 2 runs (6 atoms): 2 s (576 k-points) and 3 s (144 k-points, spin-polarised) on 4 vCPUs (Intel Xeon).", "RPBE relaxation (6 atoms, 144 k-points, 6 steps): 7 s on 4 vCPUs (Intel Xeon).", "RPBE single point with band energies, 2 runs (6 atoms, 128 k-points): 2 s (bands at 27 k-points) and 3 s (bands at 108 k-points) on 4 vCPUs (Intel Xeon).", "Together these used 68 vCPU-seconds."]}}